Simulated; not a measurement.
{"formula": "MgZr6In", "space_group": "P4/mmm", "property": "orbital make-up of the electronic states", "method": {"name": "r²SCAN, with Löwdin's projections of the states", "program": "our DFT code", "known_error": "In our tests on 61 crystals, our DFT code and VASP agreed within 0.05 eV on a centre and 1 point on a share nine times in ten, but another choice of orbitals often changes a share by 10 to 60% of itself, and typically moves a centre by 0.1 eV, or by 0.3 for an early metal's d and 0.7 for a metal's p."}, "notes": ["Our DFT code projects the states on free atoms' orbitals, made orthogonal by Löwdin's method, and our own script averages over energy, so counts and shares are approximate.", "A shell's centre is the mean energy of the middle 80% of its filled states, over all its element's atoms, and its marks are the means around their 10% and 90% points. Its count includes its share of the bonds, so a formally empty shell has one too.", "Energies are from the Fermi level, and states are counted down to −17 eV. A shell may have gaps between its marks, so its centre is a mean and needn't be a level. Weight in a distant band can pull a mark far out, and the centre too.", "Densities of states are of both spins, and are converged to about 5%, except beside narrow peaks and in dips. Those at the Fermi level are averaged over about 0.1 eV, so beside a steep edge they take in its tail.", "The rest of the states lies in shells that aren't named, such as most elements' outer s, or in no orbital, as between the atoms. Most metals' empty p shells aren't projected on, so their neighbours' counts and shares take in part of that weight.", "These states are calculated without spin–orbit coupling, which would split In 5p."], "values": {"filled_shells": {"Zr 4d": {"electrons_per_atom": 3.2, "centre_eV": -1.28, "lower_mark_eV": -2.9, "upper_mark_eV": -0.3}, "In 5s": {"electrons_per_atom": 1.1, "centre_eV": -6.19, "lower_mark_eV": -7.0, "upper_mark_eV": -4.0}, "In 5p": {"electrons_per_atom": 2.6, "centre_eV": -2.22, "lower_mark_eV": -3.8, "upper_mark_eV": -0.7}}, "states_at_the_fermi_level_per_eV_per_atom": 0.92, "mean_states_per_eV_per_atom_in_ranges_from_the_fermi_level": {"−1.5 to 0 eV": 1.2, "−0.3 to 0 eV": 0.91, "0 to 0.3 eV": 0.7, "0 to 1.5 eV": 0.93}, "shares_at_the_fermi_level_percent": {"Zr 4d": 87, "In 5p": 2, "the rest": 11}, "states_at_the_fermi_level_per_eV_per_atom_of_its_element": {"Zr 4d": 1.06, "In 5s": 0.012, "In 5p": 0.15}}, "structure": {"cell": {"a": 4.472, "c": 8.955}, "sites": [["Mg", "1a", 0, 0, 0], ["Zr", "1c", 0.5, 0.5, 0], ["Zr", "1d", 0.5, 0.5, 0.5], ["Zr", "4i", 0, 0.5, 0.251], ["In", "1b", 0, 0, 0.5]], "relaxed_in": "r²SCAN", "starting_structure": "a calculated one from the Alexandria database"}, "ground_state": {"method": "r²SCAN", "program": "our DFT code", "energy_above_hull_meV_per_atom": 24, "magnetic_order": "none"}, "notes_on_the_results": {"notes": ["Within 1.5 eV of the Fermi level the density of states, per eV and atom and averaged over about 0.1 eV, is highest (1.60) at +0.70 eV. It stays above half of that from +0.38 to +1.13 eV. Within 1.5 eV of the Fermi level it is lowest (0.25) at the upper end of that range."]}, "run_times": {"this_property": ["Our DFT code, r²SCAN single point with density of states (8 atoms, 256 k-points, 1,800-point k-mesh for the density of states): 18 s on 16 vCPUs (AMD EPYC)."]}}